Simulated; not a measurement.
{"reaction": "PbF3 → PbF2 + F", "what": "Loss of F from lead trifluoride as a radical, in the gas", "about": "Each species is calculated as one uncharged molecule in vacuum, in its lowest form found, whatever its form in a real solid, liquid or vapour. Molecules are chosen to fill series, and some have never been made.", "series": ["Loss of F from MF3 as a radical, in the gas", "Loss of X from PbX3 as a radical, in the gas", "Loss of F from PbFₙ as a radical, in the gas"], "method": {"program": "The DFT code, in Gaussian basis sets, with all electrons and scalar relativity (X2C).", "structures": "Shapes, conformers and spins were searched with the learned potential OrbMol-v2. The lowest few of each spin were then relaxed in PBE0-D3(BJ), which also gave the harmonic vibrations. That used x2c-TZVPPall on C and H, and the energies' basis on other atoms.", "energies": "Single points on those structures, each with a search for lower electronic states, in x2c-TZVPPall (quadruple zeta from K on) with added diffuse functions, and with no counterpoise correction. Open shells are unrestricted, and so is a singlet where that lowers it. Each species has the spin that is lowest in ωB97M-V, which is the main method. ωB97M(2) is a double hybrid.", "CCSD(T)": "On restricted Hartree–Fock orbitals, in x2c-TZVPPall, plus MP2's change on going to x2c-QZVPPall with added diffuse functions. Hf to Hg instead have cc-pwCVTZ-PP and cc-pwCVQZ-PP, with core potentials. The valence is correlated, with any shells just under it, and the rest is frozen. It isn't extrapolated to a complete basis.", "thermal_terms": "An ideal gas at 1 bar, of rigid rotors with PBE0-D3(BJ)'s unscaled harmonic vibrations. The entropy of modes under about 100 cm⁻¹ is damped by Grimme's formula. Only one conformer counts, so entropies and free energies of floppy molecules are rough. All the methods share these terms, and the spin–orbit shift.", "charges_and_bond_orders": "Intrinsic charges and spin populations come from the DFT code's own form of intrinsic atomic orbitals, and bond orders are Wiberg–Mayer indices in similar orbitals.", "spin_orbit_coupling": "Its shift is that of self-consistent two-component PBE0, in a triple-zeta basis with spin–orbit core potentials on heavy atoms. A light degenerate radical has its first-order lowering instead, and a free F, Cl or Br atom has its hydride's shift plus that lowering (an atom's from the DFT code's built-in PBE atom)."}, "check_against_measurements": "On 36 measured main-group bond enthalpies (nearly all to H, halogens or alkyls, and none of them to Ga or In), ωB97M-V is off by a mean of 10 kJ/mol (3.1%), and passes the marks that were set beforehand. Its changes between like molecules are 18% off, and 40 of the 40 clear ones have the right sign. The other methods' mean errors are PBE0-D3(BJ) 4.7% on 39, r²SCAN-D4 5.4% on 39, ωB97M(2) 3.3%, CCSD(T) 3.3% on 38. Cases that the two ωB97M functionals were probably fitted to don't count for those.", "check_of_the_search": "Of 139 random reactions that were searched again, with 2.5 times the effort and other random starts, 0 of 263 species and 2 of 32 saddles came out over 4 kJ/mol lower. The largest fall in a barrier was 41 kJ/mol (13%). The reaction enthalpies moved by a mean of 0.1 kJ/mol (0.04%). That leaves out 1 whose repeat hadn't ended.", "products_less_reactants": {"enthalpy_at_298_K_kJ_per_mol": {"ωB97M-V": 143.3, "PBE0-D3(BJ)": 145.7, "r²SCAN-D4": 169.2, "ωB97M(2)": 136.3, "CCSD(T)": 122.4}, "agreement": "The 5 values agree on its sign. They span 47 kJ/mol, or 33% of ωB97M-V's.", "its_parts_kJ_per_mol": {"ωB97M-V electronic energy": 148.1, "spin–orbit shift": -2.8, "PBE0-D3(BJ) zero-point energy": -3.9, "heating to 298 K": 1.9}, "PBE0-D3(BJ)_entropy_at_298_K_J_per_mol_K": 119, "ωB97M-V_Gibbs_energy_at_1_bar_kJ_per_mol": {"298 K": 108, "500 K": 83, "700 K": 58}, "D3(BJ)_dispersion's_part_of_PBE0's_value_kJ_per_mol": 1.6}, "the_broken_bond_in_PBE0-D3(BJ)": {"ligand": "F", "distances_Å": {"Pb–F": 2.026}, "bond_order": 0.65, "relaxed_force_constant_N_per_m": 264, "ligand's_intrinsic_charge_e": -0.53, "ligand's_Bader_charge_e": -0.62, "electronic_energy_to_part_the_unrelaxed_fragments_kJ_per_mol": 156, "their_relaxation_afterwards_kJ_per_mol": {"the rest": -7, "the ligand": 0}}, "ceilings_on_the_rate": {"method": "A rough ceiling, as no path was searched: the equilibrium constant, times the rate at which the two products would rejoin if every collision of hard spheres 5 Å across did so, and at most kT/h. A barrier to rejoining, a change of spin or the need to line up makes the real rate lower, perhaps by powers of ten. It's the forward rate alone, in the high-pressure limit, so a small molecule at a reactor's pressure can be far slower, and a surface far faster. The rates aren't checked against measurements, and an error of 10 kJ/mol changes one 8-fold at 300 °C. The methods share their entropies, whose error can be tenfold too, and isn't in the spread.", "200 °C": {"log10_of_the_rate_per_s": {"ωB97M-V": 0.4, "PBE0-D3(BJ)": 0.2, "r²SCAN-D4": -2.4, "ωB97M(2)": 1.2, "CCSD(T)": 2.8}, "spread_across_methods_in_powers_of_ten": 5.2, "in_ωB97M-V": {"set_by": "the products' parting", "ΔH_kJ_per_mol": 143, "log10_of_the_prefactor_of_exp(−ΔH/RT)_per_s": 16.3}}, "300 °C": {"log10_of_the_rate_per_s": {"ωB97M-V": 3.2, "PBE0-D3(BJ)": 3.0, "r²SCAN-D4": 0.8, "ωB97M(2)": 3.8, "CCSD(T)": 5.1}, "spread_across_methods_in_powers_of_ten": 4.3, "in_ωB97M-V": {"set_by": "the products' parting", "ΔH_kJ_per_mol": 143, "log10_of_the_prefactor_of_exp(−ΔH/RT)_per_s": 16.2}}, "400 °C": {"log10_of_the_rate_per_s": {"ωB97M-V": 5.1, "PBE0-D3(BJ)": 5.0, "r²SCAN-D4": 3.1, "ωB97M(2)": 5.7, "CCSD(T)": 6.8}, "spread_across_methods_in_powers_of_ten": 3.6, "in_ωB97M-V": {"set_by": "the products' parting", "ΔH_kJ_per_mol": 143, "log10_of_the_prefactor_of_exp(−ΔH/RT)_per_s": 16.2}}}, "species": [{"species": "PbF3", "name": "lead trifluoride", "formula": "F3Pb", "spin": "doublet", "⟨S²⟩_in_ωB97M-V": 0.761, "starts_relaxed": {"by the learned potential": 16, "by DFT, until clearly higher": 3}, "in_PBE0-D3(BJ)": {"bonds_to_the_centre": [{"ligand": "F", "count": 3, "distances_Å": {"Pb–F": 2.026}, "bond_order": 0.65, "relaxed_force_constant_N_per_m": 264, "ligand's_intrinsic_charge_e": -0.53}], "angles_degrees": {"F–Pb–F": [108]}, "centre's_charge_e": {"intrinsic": 1.59, "Bader": 1.85}, "centre's_intrinsic_spin_population": 0.45, "dipole_moment_D": 3.38, "highest_filled_level_eV": -9.4, "orbital_gap_eV": 2.94, "zero_point_energy_kJ_per_mol": 11.3, "entropy_at_298_K_J_per_mol_K": 332, "strongest_harmonic_infrared_bands_[cm⁻¹,km/mol]": [[108, 21], [120, 20], [516, 90], [518, 72]], "atoms_Å": "Pb 0.000 0.000 0.000; F 0.005 -1.837 -0.855; F -1.930 0.588 0.185; F 0.911 1.275 -1.283"}}, {"species": "PbF2", "name": "lead difluoride", "formula": "F2Pb", "spin": "singlet", "spins_tried": ["singlet", "triplet"], "starts_relaxed": {"by the learned potential": 14, "by DFT, until clearly higher": 6}, "in_PBE0-D3(BJ)": {"bonds_to_the_centre": [{"ligand": "F", "count": 2, "distances_Å": {"Pb–F": 2.036}, "bond_order": 0.66, "relaxed_force_constant_N_per_m": 289, "ligand's_intrinsic_charge_e": -0.62}], "angles_degrees": {"F–Pb–F": [96]}, "centre's_charge_e": {"intrinsic": 1.24, "Bader": 1.44}, "dipole_moment_D": 4.92, "highest_filled_level_eV": -9.09, "orbital_gap_eV": 6.26, "zero_point_energy_kJ_per_mol": 7.4, "entropy_at_298_K_J_per_mol_K": 292, "strongest_harmonic_infrared_bands_[cm⁻¹,km/mol]": [[160, 8], [524, 131], [546, 93]], "atoms_Å": "Pb 0.000 0.000 0.000; F -1.848 -0.801 0.297; F 0.677 -1.473 -1.231"}}, {"species": "F", "name": "fluorine atom", "formula": "F", "smiles": "[F]", "spin": "doublet", "⟨S²⟩_in_ωB97M-V": 0.752}], "run_times": ["search over shapes, conformers and spins, with the learned potential OrbMol-v2, 2 runs (3 to 4 atoms): 12 to 14 s each on 4 vCPUs (AMD EPYC).", "PBE0-D3(BJ) relaxations and vibrations, in the DFT code, 3 runs (1 to 4 atoms): 4 to 313 s each on 4 vCPUs (AMD EPYC).", "single points in four functionals, with PBE0's charges and bond orders, in the DFT code, 3 runs (1 to 4 atoms): 3 to 69 s each on 4 vCPUs (AMD EPYC).", "PBE0 single points without and with spin–orbit coupling, in the DFT code, 3 runs (2 to 4 atoms): 3 to 27 s each on 4 vCPUs (AMD EPYC).", "CCSD(T) in a triple-zeta basis, and MP2 in a quadruple-zeta one, in the DFT code, 2 runs (3 to 4 atoms): 12 to 63 s each on 8 vCPUs (AMD EPYC).", "CCSD(T) in a triple-zeta basis, and MP2 in a quadruple-zeta one, in the DFT code (1 atoms): 4 s on 4 vCPUs (AMD EPYC).", "PBE0-D3(BJ) single points of the two unrelaxed fragments, in the DFT code (3 atoms): 9 s on 4 vCPUs (AMD EPYC)."]}